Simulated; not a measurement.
{"formula": "AgCuCr2O4", "space_group": "P-6m2", "property": "electronic permittivity and Born charges", "method": {"name": "HSE06 perturbation theory, with the ions held, on the structure from r²SCAN+U (U = 1 eV on Cr), in its magnetic order and averaged over that order's domains", "program": "dft", "known_error": "In our tests of HSE06 on 15 magnetic insulators, beside four in which it gave no value or didn't finish, the electronic permittivity was typically 6% from the measured one, and no crystal's mean error was much over 10%, except in two compounds of Eu, whose values were 20 and 51% too high."}, "notes": ["The indices and the reflectance, at normal incidence, hold well below the gap and above the vibrations, and the polarisability is by Clausius and Mossotti's relation. A single permittivity is a mean over directions, and the single index and the reflectance follow from the mean electronic permittivity. The principal indices are listed lowest first, and the birefringence is their spread.", "Tensors have x along a and y in the plane of a and b, and a Born tensor is that of the atom at its site's listed position, with a row for each direction of the field. An element's sites are numbered in the structure's order.", "The structure's stability wasn't tested in HSE06.", "The remaining notes are on the crystal's structure and ground state.", "In our tests on oxides, the gap in r²SCAN with a U missed measured ones by 0.5 eV on average, and was about as often too wide as too narrow.", "r²SCAN+U can choose the wrong magnetic order, or give one to a crystal that really has none."], "caution": "The crystal's structure or ground state is in some doubt; see the notes after the results.", "values": {"electronic_permittivity": 5.73, "refractive_index": 2.39, "principal_refractive_indices": [2.262, 2.456, 2.456], "birefringence": 0.193, "reflectance_below_the_gap": 0.169, "electronic_polarisability_Å3_per_formula_unit": 13.4, "electronic_permittivity_tensor": [[6.03, 0, 0], [0, 6.03, 0], [0, 0, 5.12]], "born_charges_e": [{"site": "Ag", "mean": 1.1, "tensor": [[0.73, 0, 0], [0, 0.73, 0], [0, 0, 1.85]]}, {"site": "Cu", "mean": 0.93, "tensor": [[0.58, 0, 0], [0, 0.58, 0], [0, 0, 1.63]]}, {"site": "Cr", "mean": 3.12, "tensor": [[3.64, 0, 0], [0, 3.64, 0], [0, 0, 2.07]]}, {"site": "O1", "mean": -2.09, "tensor": [[-2.18, 0, 0], [0, -2.18, 0], [0, 0, -1.9]]}, {"site": "O2", "mean": -2.05, "tensor": [[-2.12, 0, 0], [0, -2.12, 0], [0, 0, -1.91]]}]}, "structure": {"cell": {"a": 2.978, "c": 11.902}, "sites": [["Ag", "1a", 0, 0, 0], ["Cu", "1d", "1/3", "2/3", 0.5], ["Cr", "2i", "2/3", "1/3", 0.2608], ["O", "2g", 0, 0, 0.1763], ["O", "2h", "1/3", "2/3", 0.3457]], "relaxed_in": "r²SCAN+U (U = 1 eV on Cr)", "starting_structure": "a calculated one from the Open Quantum Materials Database"}, "ground_state": {"method": "r²SCAN+U", "program": "dft", "energy_above_hull_meV_per_atom": 0, "magnetic_order": "antiferromagnetic"}, "notes_on_the_results": {"notes": ["The remaining notes are on the crystal's structure and ground state.", "In its magnetic order, a distortion strains the crystal by up to 0.3% and shifts atoms by up to 0.01 Å, which is averaged out in the structure that is given."]}, "run_times": {"this_property": ["HSE06 single point (32 atoms, 12 k-points, spin-polarised): 2.9 min on 16 vCPUs (Intel Xeon).", "HSE06 DFPT permittivity and Born charges with their ground state (32 atoms, 12 k-points, further k-points of its own for the field's response, spin-polarised): 16 min on 32 vCPUs (Intel Xeon).", "Together these used 9.4 vCPU-hours."]}}